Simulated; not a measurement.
{"formula": "Y2IrInC", "space_group": "P4/mmm", "property": "optical response and colour of a metal", "method": {"name": "r²SCAN", "program": "dft", "known_error": "In our tests on 21 metals, its reflectance near 633 nm missed the measured one by 4 percentage points in the median, but by 19 to 28 in copper, TiN and AuAl₂, and in an earlier test by 38 in VN."}, "notes": ["The spectrum is that of independent particles, without local fields or spin–orbit coupling. The free electrons' damping isn't calculated, but taken as 0.1 eV. The transitions between bands are smeared by 0.1 eV, and their lifetimes, which would smooth peaks and dips, are left out.", "A reflectance is a flat surface's at normal incidence, and the colour is that of its mirror reflection in daylight. They and ε are means over polarisations. The film is free-standing and has that mean ε, and the sunlight is AM1.5G. The sphere is far smaller than the wavelength, and a value for a range is a mean over photon energy. The dip is the lowest clear local minimum from 390 to 750 nm, and its place is only rough.", "The lowest plasmon is taken as the first energy at which ε₁ rises through zero with an ε₂ under 2, or under 5 if that zero is sharp. The strongest peak of energy loss can lie far higher."], "values": {"unscreened_plasma_energy_of_free_electrons_eV": 5.11, "least_unscreened_plasma_energy_over_polarisations_eV": 4.65, "polarisation_of_plasmon_and_onset": "along c", "lowest_plasmon_eV": 7.51, "interband_onset_eV": null, "reflectance_percent": {"450 nm": 50, "550 nm": 49, "633 nm": 50, "650 nm": 49}, "permittivity_at_633_nm": {"ε1": 0.01, "ε2": 16}, "dip_in_reflectance": {"wavelength_nm": 500, "reflectance_percent": 44}, "interband_ε2": {"0.5 eV": 44, "0.75 eV": 33, "1 eV": 20, "1.25 eV": 16, "1.5 eV": 12, "2 eV": 16, "3 eV": 11, "5 eV": 5.4}, "colour_CIELAB": {"L*": 75, "a*": 4, "b*": -1, "C*": 4}, "sunlight_absorbed_by_an_opaque_piece_percent": 43, "daylight_through_a_10_nm_film_percent": 31, "width_of_hyperbolic_range_eV": 0.0, "absorption_of_a_small_sphere_in_water_um2_per_um3": {"400 to 700 nm": 18, "700 to 1350 nm": 8.5}, "mean_interband_ε2_from_800_to_2500_nm": 25}, "structure": {"cell": {"a": 5.056, "c": 3.91}, "sites": [["Y", "2e", 0, 0.5, 0.5], ["Ir", "1a", 0, 0, 0], ["In", "1c", 0.5, 0.5, 0], ["C", "1b", 0, 0, 0.5]], "relaxed_in": "r²SCAN", "starting_structure": "a calculated one from the Alexandria database"}, "ground_state": {"method": "r²SCAN", "program": "dft", "energy_above_hull_meV_per_atom": 79, "magnetic_order": "none"}, "notes_on_the_results": {"notes": ["The free electrons' plasma energy is 5.11 eV (4.7 across c and 5.9 along c). The plasmon is given for light polarised along c, where the crystal conducts best. That polarisation's ε₁ first rises through zero at 4.97 eV, but with an ε₂ of 4.6 that is too damped to count as a plasmon. With such a loss a zero counts only if its width is under a fifth of its energy, and this one's width is 1.83 eV. The lowest zero that is sharp, or has little loss, is the plasmon at 7.51 eV. By axis, the lowest plasmons are: none under 8 eV (a zero at 1.62 eV is too damped) across c and 7.51 eV (a zero at 4.97 eV is too damped) along c.", "Up to 8 eV, the mean ε₂ of the transitions between bands has local peaks of 48 at 0.6 eV, 16 at 2.0 eV and 7.0 at 6.7 eV. For light polarised along c, the ε₂ of the transitions between bands is already over 1 at 0.3 eV, the lowest energy that is looked at, so no onset is given. A clear window, in which it stays under 1 just above the plasmon, is looked for only where the plasmon lies under 5 eV.", "At 633 nm, by axis, ε is 1.9 + 14i across c and −3.8 + 21i along c. Depending on the polarisation, it reflects 45% across c and 58% along c, a contrast of 13 points.", "Between 0.5 and 5 eV, a small sphere of it in water absorbs with its most prominent peak at 1.52 eV, where its cross-section for each volume is 14 μm² per μm³ and ε is −2.8 + 9.9i for the polarisation that absorbs most. By 5 eV that cross-section has risen further, to 71. The sphere's plasmon needs ε₁ near −3.5 and a small ε₂.", "From 2.28 eV to 3.37 eV, ε₁ is negative for one polarisation and positive for another, and that is the widest of several such stretches. But to count as hyperbolic it has to be larger in size than ε₂ in both, and no such range is 0.05 eV wide. Within that stretch it comes nearest at 2.62 eV, where ε is 2.8 + 12i across c and −4.5 + 19i along c."]}, "run_times": {"this_property": ["r²SCAN single point with independent-particle optics (5 atoms, 588 k-points, 294-point k-mesh for the optics, 75 bands, k·p interpolation between the k-points): 32 s on 4 vCPUs (Intel Xeon)."]}}